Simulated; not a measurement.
{"formula": "Be2Ge2AsP3", "space_group": "C2", "property": "point defect", "of": {"defect": "As vacancy"}, "method": {"name": "r²SCAN supercell at one k-point, searched from several starting structures in PBEsol, corrected for its size, and set against HSE06's band edges", "program": "VASP 6.6.1, with our DFT code for the band edges and the permittivity, and pydefect 0.10.1 for the correction", "known_error": "Seven anion vacancies' levels were 0.6 eV from measured ones on average; formation energies were 0.5 eV off for Schottky and Frenkel pairs, nearly all in halides, and a like calculation of neutral oxygen vacancies was 0.8 eV off."}, "notes": ["Charges from +3 to −1 were calculated, in a supercell of 48 atoms whose images lie 9.8 Å apart. There, at one mean-value k-point, away from Γ, VASP relaxed twelve defect structures with PBEsol, and then, with r²SCAN, the best at each charge that the defect held. A relaxation stops, often at its first step in the second functional, once it is predicted to gain under 4 meV more in the first or 8 meV in the second, and that gain is counted. One that runs out of steps may have up to 50 meV left. The size correction (after Kumagai and Oba) uses a static permittivity of 11.0 to 11.3 by axis."], "values": {"host_band_gap_eV": 1.48, "stable_charges": [1, 0, -1], "transition_levels": [{"charges": "+1/0", "above_valence_band_eV": 0.4, "below_conduction_band_eV": 1.08}, {"charges": "0/-1", "above_valence_band_eV": 0.91, "below_conduction_band_eV": 0.57}], "formation_energy_with_fermi_level_at_valence_band_top_eV": {"+1": 1.52, "0": 1.93, "-1": 2.84}, "formation_energy_with_fermi_level_in_mid_gap_eV": 1.93, "growth_for_these_energies": {"favours_the_defect": "most", "chemical_potentials_from_elements_at_0_K_eV": {"As": -0.42}, "in_equilibrium_with": ["elemental Ge", "solid BeGeAs₂ from the Materials Project", "solid BeGeP₂ from the Materials Project", "solid Be₃P₂ (structure by analogy)"]}, "opposite_growth": {"chemical_potentials_from_elements_at_0_K_eV": {"As": -0.01}, "in_equilibrium_with": ["solid BeGeP₂ from the Materials Project", "solid GeAs₂ from the Materials Project", "solid BeP₂ from the Materials Project"], "adds_to_formation_energy_eV": 0.4}, "unpaired_electrons": {"+1": 0, "0": 1, "-1": 0}, "capture_of_a_carrier": {"charge_before": -1, "captures": "hole", "zero_phonon_line_eV": 0.91, "relaxation_energy_eV": 0.19, "mean_phonon_energy_meV": 31, "huang_rhys_factor": 6.0, "classical_barrier_to_nonradiative_capture_eV": 0.69, "emission_peak_if_radiative_eV": 0.72, "emission_width_at_300_K_eV": 0.25}}, "structure": {"cell": {"a": 11.739, "b": 5.235, "c": 5.241, "beta": 116.47}, "sites": [["Be", "4c", 0.1283, 0, 0.87], ["Ge", "4c", 0.1265, 0.513, 0.3815], ["As", "2a", 0, 0.2265, 0], ["P", "2b", 0, 0.7838, 0.5], ["P", "4c", 0.2499, 0.2571, 0.7739]], "relaxed_in": "r²SCAN", "starting_structure": "a calculated one from the Open Quantum Materials Database"}, "ground_state": {"method": "r²SCAN", "program": "our DFT code", "energy_above_hull_meV_per_atom": 4, "magnetic_order": "none"}, "notes_on_the_results": {"notes": ["Aligned by the mean electrostatic potential, HSE06's valence-band top lies 0.26 eV below r²SCAN's, and its conduction-band bottom 0.17 eV above r²SCAN's, whose gap is 1.04 eV with the supercell's settings. Unless it is said below, a deep level stays put while those edges move, so its depth changes by that edge's shift.", "At a charge of +1, its 2 nearest Be (at first 2.25 Å away) move about 0.3 Å outwards, and its 2 nearest Ge (at first 2.41 Å away) move about 0.25 Å inwards. At a charge of 0, with one unpaired electron and 49% of the atoms' spin on two Ge, its 2 nearest Be (at first 2.25 Å away) move about 0.25 Å outwards, and its 2 nearest Ge (at first 2.41 Å away) move about 0.3 Å inwards. At a charge of −1, its 2 nearest Be (at first 2.25 Å away) move about 0.15 Å outwards, and its 2 nearest Ge (at first 2.41 Å away) move about 0.4 Å inwards.", "These energies put the crystal 4 meV per atom above its competing phases of other formulas, which is within the functional's error, so it is taken as level with them, which narrows the chemical potentials' range or fixes them.", "At a charge of −1 the defect can capture a hole from the valence-band top, which frees 0.91 eV. The atoms then move, by 2.4 amu^½ Å in mass-weighted distance, and give 0.19 eV to phonons, so the emission peaks at 0.72 eV. By the forces that set off that motion, the phonons' mean energy is 31 meV, and so the Huang–Rhys factor is 6.0. That makes the band 0.18 eV wide at half its height in the cold, and 0.25 eV at 300 K. The two states' parabolas cross 0.69 eV up, which is the classical barrier to capture without light. Any error in HSE06's gap passes into these energies. Stiff modes rule the phonons' mean energy, so the Huang–Rhys factor is a lower bound. In our tests in GaN, this method's emission peaks were 0.15 to 0.9 eV too low.", "The remaining notes are on the crystal's structure and ground state.", "At its size, the gap in r²SCAN is typically 20 to 40% too narrow, by our tests, and can be under half the real one."]}, "run_times": {"this_property": ["Our DFT code, r²SCAN single point, 2 runs (8 atoms): 6 s (72 k-points) and 11 s (245 k-points) on 4 vCPUs (AMD EPYC).", "Our DFT code, HSE06 single point with band energies (8 atoms, 5×5×5 k-mesh, bands at 3 k-points): 60 s on 16 vCPUs (AMD EPYC).", "Our DFT code, r²SCAN single point with band energies (8 atoms, 128 k-points, bands at 4 k-points): 6 s on 4 vCPUs (AMD EPYC 9R45).", "Our DFT code, r²SCAN DFPT Γ-point phonons, permittivity and Born charges with their ground state (8 atoms, 147 k-points, 9×9×9 k-mesh for the density and further k-points of its own for the field's response): 51 s on 16 vCPUs (AMD EPYC).", "pydefect, finite-size charge corrections, 12 runs: 1 to 2 s each on 4 vCPUs (AMD EPYC), summing to 23 s.", "Its runs, timed or not, include those on the perfect crystal, and any on an element, but not those behind its hull of competing phases."]}}